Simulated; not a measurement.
{"formula": "SrAu2In4", "space_group": "Cmmm", "property": "electric field gradients and quadrupole couplings", "method": {"name": "r²SCAN", "program": "dft", "known_error": "These runs use's own PAW data, which differ from the ground state's."}, "notes": ["The gradients are for atoms at rest. Vzz is the tensor's principal value of largest size. A coupling is the size of eQVzz/h, for the isotope's tabulated quadrupole moment Q (Stone, IAEA, INDC(NDS)-0833, 2021). A site's number counts its element's sites in the structure's order.", "Spin–orbit coupling is left out, which can move the gradients at and beside Au and In. In our tests it moved some heavy elements' by next to nothing, and Bi's in Bi₂Se₃ by over half.", "At Sr, In1 and In2, a coarser mesh of k-points may change the gradient by up to a quarter, or by 0.04 × 10²¹ V/m² where it is small."], "caution": "Some of these results are doubtful; see the notes after them.", "values": {"sites": {"Sr": {"Vzz_1e21_V_per_m2": 4.04, "asymmetry": 0.17, "isotope": "87Sr", "quadrupole_coupling_size_MHz": 29.8, "highest_NQR_line_MHz": 4.96}, "Au": {"Vzz_1e21_V_per_m2": -20.2, "asymmetry": 0.04, "Vzz_axis": "along b (towards a neighbouring Au)", "isotope": "197Au", "quadrupole_coupling_size_MHz": 267, "highest_NQR_line_MHz": 133}, "In1": {"Vzz_1e21_V_per_m2": 4.75, "asymmetry": 0.33, "isotope": "115In", "quadrupole_coupling_size_MHz": 88.6, "highest_NQR_line_MHz": 14.6}, "In2": {"Vzz_1e21_V_per_m2": 4.38, "asymmetry": 0.81, "isotope": "115In", "quadrupole_coupling_size_MHz": 81.8, "highest_NQR_line_MHz": 12.9}}}, "structure": {"cell": {"a": 4.486, "b": 17.555, "c": 4.449}, "sites": [["Sr", "2a", 0, 0, 0], ["Au", "4j", 0, 0.4229, 0.5], ["In", "4i", 0, 0.3174, 0], ["In", "4j", 0, 0.1769, 0.5]], "relaxed_in": "r²SCAN", "starting_structure": "a calculated one from the Alexandria database"}, "ground_state": {"method": "r²SCAN", "program": "dft", "energy_above_hull_meV_per_atom": 79, "magnetic_order": "none"}, "notes_on_the_results": {"notes": ["By Löwdin's projections in the DFT code, Au's d orbitals hold 9.68 electrons, and dxy + dx²−y² − (dxz + dyz)/2 − dz² is 0.00, with z along the axis of Vzz. These counts move charge from anions to cations, so they compare only between sites with like neighbours, and to about 0.03 electron. A positive imbalance makes Vzz more positive, but uneven p orbitals, which aren't counted, often outweigh it.", "The gradient at Au is less sure than the known error says. Those of linear gold(I) were 11 to 38% too small, and those of square-planar gold(III) up to 1.9 mm/s off, most of all where the measured one is near zero.", "Where the asymmetry is near 1, Vzz's sign and axis say little.", "The remaining notes are on the crystal's structure and ground state.", "Another structure of this formula, one from Alexandria in space group Pnma, lies 70 meV per atom below the crystal."]}, "run_times": {"this_property": ["r²SCAN single point with electric field gradients (7 atoms, 2,400 k-points): 2.1 min on 4 vCPUs (Intel Xeon).", "r²SCAN single point with electric field gradients on a coarser k-mesh as a check (7 atoms, 1,050 k-points): 38 s on 4 vCPUs (Intel Xeon).", "r²SCAN single point (7 atoms, 512 k-points): 24 s on 4 vCPUs (AMD EPYC).", "Together these used 13 vCPU-minutes."]}}